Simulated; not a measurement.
{"property": "how strain changes a point defect's energies", "host": "B2 RuAl", "formula": "RuAl", "defect": "Ge on a site of Ru", "symbol": "Ge_Ru", "method": "Plane-wave PAW DFT, in a supercell of 128 sites with 6×6×6 k-points, Methfessel–Paxton smearing of 0.2 eV and the defect's own symmetry, at 0 K and without vibrations, dispersion or spin–orbit coupling. It started on that site and was rattled and relaxed, and no other site was searched. PBEsol relaxed the atoms to 0.005 eV/Å without strain, and to 0.01 at each strain of the series. r²SCAN and RPBE each moved the atoms again, without strain. Each method has its own lattice and elastic constants, and its cutoff's middle is 390 eV in PBEsol, 450 eV in r²SCAN and 390 eV in RPBE. Each relaxed cell was searched for lower electronic states of that symmetry. A strained one starts from the unstrained structure and magnetic order, so another form may come lower under strain. Dipoles come from the stress less the perfect supercell's, averaged over the defect's own symmetry.", "known_error": "On about 4×4×4 k-points the main method (PBEsol, or RPBE in Fe, Co and Ni) missed 63 measured volumes of solutes and vacancies in elemental metals by just over 25% of their mean size on average, with every clear sign right, which narrowly fails a mark that was set beforehand. It was worst in iron and for both vacancies that were checked, whose contractions came out about twice the measured ones. No compound was checked. The series' departures from straight lines depend on the k-mesh, and are unsure.", "definitions": "Strain and stress are positive in tension. The conventional cell's a lies along x and its b in the plane of x and y, and tensors are listed as xx, yy, zz, yz, xz and xy. The elastic dipole is minus the formation energy's slope in the strain, with the atoms' chemical potentials fixed. The relaxation volume is that energy's slope in the pressure, where 1 Å³ is 6.24 meV/GPa. It's the crystal's change of volume at a fixed number of sites. An atom's listed neighbours are only its nearest, and may leave out bonds that are over about a tenth longer. Under biaxial strain the crystal is a film on the named plane with a free face, and under uniaxial stress a bar along the named direction with free sides, both by linear elasticity.", "notes": [], "host_crystal": {"space_group": "Pm-3m", "a_b_c_Å": {"PBEsol": [2.976, 2.976, 2.976], "r²SCAN": [2.983, 2.983, 2.983], "RPBE": [3.021, 3.021, 3.021]}, "volume_per_atom_Å3": {"PBEsol": 13.18, "r²SCAN": 13.27, "RPBE": 13.79}, "bulk_modulus_GPa": {"PBEsol": 219, "r²SCAN": 221, "RPBE": 194}, "elastic_constants_in_PBEsol_GPa": {"C11": 337, "C12": 160, "C44": 136}}, "structure_in_PBEsol": {"point_group_within_0.04_Å": "m-3m", "in_words": "One Ge has 8 Al at 2.72 Å and 6 Ru at 2.90 Å, and lies on a site of Ru, which in the perfect crystal has 8 neighbours at a mean 2.58 Å.", "nearest_atoms_Å": ["Ge 0.00 0.00 0.00", "Al 1.57 1.57 1.57", "Al -1.57 1.57 1.57", "Al 1.57 1.57 -1.57", "Al -1.57 1.57 -1.57", "Al -1.57 -1.57 1.57", "Al 1.57 -1.57 1.57", "Al -1.57 -1.57 -1.57", "Al 1.57 -1.57 -1.57", "Ru 0.00 0.00 2.90", "Ru 2.90 0.00 0.00", "Ru -2.90 0.00 0.00", "Ru 0.00 0.00 -2.90", "Ru 0.00 2.90 0.00", "Ru 0.00 -2.90 0.00"]}, "Bader_charges_and_volumes_in_PBEsol": "Ge -0.77 e and 18.1 Å³; the perfect host's Al +1.95 e and 5.3 Å³; the perfect host's Ru -1.95 e and 21.1 Å³", "elastic_dipole_eV": {"PBEsol": [4.7, 4.7, 4.7, 0.0, 0.0, 0.0], "r²SCAN": [4.5, 4.5, 4.5, 0.0, 0.0, 0.0], "RPBE": [4.6, 4.6, 4.6, 0.0, 0.0, 0.0]}, "relaxation_volume_Å3": {"PBEsol": 3.4, "r²SCAN": 3.3, "RPBE": 3.8}, "slopes_of_the_formation_energy": {"meV_per_%_of_biaxial_strain": {"(0 0 1)": {"PBEsol": -49, "r²SCAN": -49, "RPBE": -49}}, "meV_per_%_of_strain_under_uniaxial_stress": {"[1 0 0]": {"PBEsol": -17, "r²SCAN": -17, "RPBE": -17}}}, "agreement_of_the_methods": "Each of the defect's volumes and slopes has 3 methods. Of the 3 that aren't close to zero, they agree on every sign, and their range is a median 1% of the largest size. With PBEsol on 8×8×8 k-points, the relaxation volume of the defect is 3.4 Å³ against 3.4, which differs by 0% of the host's volume per atom. Its dipole's components change by up to 0.0 eV and its principal values by 0.0, of at most 4.7.", "series_in_PBEsol": {"hydrostatic_pressure": {"volume_change_%": [-1.5, 0.0, 1.5], "pressure_GPa": [3.41, 0.0, -3.17], "defect": {"change_in_formation_energy_meV": [68, 0, -71], "mean_distance_from_Ge_to_its_8_nearest_Al_Å": [2.7, 2.717, 2.734]}}, "biaxial_strain_on_(0 0 1)": {"strain_%": [-2.0, -1.0, 0.0, 1.0, 2.0], "stress_GPa": [-7.35, -3.56, 0.0, 3.35, 6.53], "volume_change_per_unit_strain": 1.05, "defect": {"change_in_formation_energy_meV": [61, 40, 0, -57, -130], "mean_distance_from_Ge_to_its_8_nearest_Al_Å": [2.691, 2.704, 2.717, 2.729, 2.741]}}, "uniaxial_stress_along_[1 0 0]": {"strain_%": [-1.0, 0.0, 1.0], "stress_GPa": [-2.4, 0.0, 2.28], "volume_change_per_unit_strain": 0.36, "defect": {"change_in_formation_energy_meV": [13, 0, -20], "mean_distance_from_Ge_to_its_8_nearest_Al_Å": [2.713, 2.717, 2.721]}}}, "run_times": ["PBEsol relaxation, in the DFT code (128 atoms): 52 s on 32 vCPUs (AMD EPYC).", "PBEsol relaxation and search for lower states of the perfect supercell, in the DFT code, 2 runs (128 atoms): 69 to 125 s each on 32 vCPUs (AMD EPYC).", "PBEsol relaxation and search for lower states, in the DFT code, 2 runs (128 atoms): 220 to 278 s each on 32 vCPUs (AMD EPYC, Intel Xeon).", "PBEsol relaxations and searches for lower states under strain of the perfect supercell, in the DFT code, 3 runs (128 atoms): 167 to 805 s each on 32 vCPUs (AMD EPYC).", "PBEsol relaxations and searches for lower states under strain, in the DFT code, 3 runs (128 atoms): 714 to 1,790 s each on 32 vCPUs (AMD EPYC, Intel Xeon).", "r²SCAN relaxation and search for lower states of the perfect supercell, in the DFT code (128 atoms): 114 s on 32 vCPUs (AMD EPYC).", "r²SCAN relaxation and search for lower states, in the DFT code (128 atoms): 862 s on 32 vCPUs (Intel Xeon).", "RPBE relaxation and search for lower states of the perfect supercell, in the DFT code (128 atoms): 80 s on 32 vCPUs (AMD EPYC).", "RPBE relaxation and search for lower states, in the DFT code (128 atoms): 261 s on 32 vCPUs (AMD EPYC)."]}